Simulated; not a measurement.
{"material": "amorphous SiO₂/largely crystalline HfO₂ with an oxide layer of 75% Gd and 25% Zr", "family": "dipole layers between amorphous silica and largely crystalline hafnia", "design": {"dopant": "Zr", "codopant": "Gd", "share": 75}, "added_cations_1e14_per_cm2": {"Gd": 5.44, "Zr": 1.81}, "method": "Learned potentials made this structure. NEP89 quenched the two films, and PET-MAD relaxed them, and then, with every mass set to 25 u, melted the middle of the stack at 5000 K, held it at 3200 K for 4.5 ps, cooled it to 1400 K in 9 ps and then to 100 K, and relaxed it. r²SCAN in VASP at 420 eV (PAW, Γ point, dipole correction) then relaxed it for up to 12 steps, towards 0.12 eV/Å. Atoms tagged 0 stayed where the potentials put them, and those tagged 2 moved as one body. A threshold shift is the vacuum step of a blank, which is the same stack with a layer of HfO₂, less this stack's. The learned potential is poor for open 4f shells, so it melted Y in place of Gd, and only the DFT relaxation tells the two apart. There Gd is trivalent, with its 4f electrons held in the core, so their levels are left out of the gap. Our DFT code has no PAW file of Eu, Gd or Yb with 4f in the core, so VASP calculated these cells. The undoped ones are our DFT code's.", "check_against_measurements": "This method missed its check: for six elements, differences between mean shifts were 0.32 V off, where 0.25 was allowed and predicting no change gives 0.44. That supports a large change's direction, and not its size. The other quantities are unchecked. Measured with Gd alone, in other stacks: about −0.35 V from a cap of unknown dose, though +0.11 V without the gate's silicon overlayer (Caraveo-Frescas et al., Applied Physics Letters, 2012). No measured shift was compared for Zr.", "limits": "There is no silicon channel, gate metal or fixed charge, and the layer was put at the interface by hand. The potentials have no explicit long-range electrostatics. PET-MAD's energies favour large dipoles more than r²SCAN's do, so it probably exaggerates differences between layers. The slab's free faces can set its gap. The melt's height is fixed by an assumed volume for each oxide, which the added thickness mostly repeats.", "note": "This is one small glass. Its step scatters from glass to glass by 0.6 to 1.2 V, depending on the layer, so only the mean of many is a prediction. A state's shares are of its weight inside VASP's PAW spheres, and another division would give other shares.", "zero_of_the_shifts": "The blank only adds HfO₂ to HfO₂, which should shift nothing, yet its vacuum step lies 0.26 ± 0.05 V from that of the stack with no layer, for an unknown cause. So the zero of these shifts is unsure by about that much, and those from the blank were mostly more negative than the measured ones. This layer's mean shift is negative from the blank and positive from the stack with no layer, so the calculation doesn't show which way it moves a threshold.", "threshold_shift_of_all_cells_V": {"mean": -0.244, "standard_error": 0.07, "cells": 128, "mean_from_the_stack_with_no_layer": 0.021}, "r2SCAN": {"vacuum_step_hafnia_less_silica_eV": -0.439, "slab_gap_eV": 3.894, "highest_filled_state_shares": {"O": 0.95, "Si": 0.0, "Hf": 0.05, "Gd": 0.0, "Zr": 0.0}, "lowest_empty_state_shares": {"O": 0.14, "Si": 0.0, "Hf": 0.16, "Gd": 0.28, "Zr": 0.42}, "threshold_shift_V": -0.9, "largest_force_left_eV_per_angstrom": 0.607, "dopants": {"Gd": {"effective_coordination_number": 5.47, "oxygen_bond_angstrom": 2.295, "share_of_its_oxygens_on_Si": 0.4, "share_of_its_oxygens_on_Hf": 0.64}, "Zr": {"effective_coordination_number": 5.22, "oxygen_bond_angstrom": 2.083, "share_of_its_oxygens_on_Si": 0.11, "share_of_its_oxygens_on_Hf": 0.78}}, "Si_O_Si_bridges": 42, "oxygens_on_one_Si": 12, "O_O_bonds": 0}, "structure_from_the_learned_potentials": {"cell_angstrom": [10.5, 10.5, 30.0], "elements": "O Si O O O O Si O O O Si O O O Si O O Si O Si O Si O O O Si O Si Si O Si Si O O O O Si O O O O O Si O O O O O Si Si Si Si O O O O O O O O Si O O Si Si Si O O Si O Si O Hf O O O Hf Hf Hf O O O Hf Hf O O O Hf Hf O O Hf O O O O Hf O O Hf Hf Hf O O O O O O Hf O Hf O O O O O Hf O Hf Hf O Hf O Hf O O O O O O Hf O Hf O O O O O Hf Hf O O O O O O Gd O Zr O O Gd Gd Gd O O O Zr O Gd O O Gd O O", "tags": "101011110110010110111010100010111101110000100001001010100100000101101100222222211122122112121111122112221122211121212121212121212211221212111211111111111111111111111", "positions_angstrom": [[8.587, 6.704, 18.06], [9.276, 6.598, 9.203], [1.272, 10.071, 10.586], [2.996, 5.014, 5.486], [7.621, 2.007, 11.759], [9.869, 5.864, 13.063], [9.625, 5.602, 17.417], [10.368, 10.066, 12.874], [1.563, 6.036, 7.217], [8.698, 6.264, 10.716], [0.015, 0.239, 11.404], [9.256, 2.443, 7.77], [2.486, 1.594, 9.21], [6.932, 2.319, 14.374], [8.118, 1.306, 7.659], [9.073, 0.133, 10.65], [3.682, 5.299, 12.546], [5.619, 5.34, 8.757], [3.538, 0.848, 11.355], [2.668, 0.281, 10.134], [7.927, 4.348, 12.843], [3.418, 9.474, 7.74], [3.007, 2.74, 13.234], [8.483, 7.932, 8.684], [4.994, 0.939, 13.39], [4.455, 5.193, 6.188], [5.246, 6.572, 5.826], [1.819, 4.564, 6.553], [5.772, 10.111, 12.655], [4.248, 5.209, 7.846], [3.47, 1.229, 12.881], [0.545, 3.314, 10.669], [1.706, 4.586, 14.245], [9.654, 3.975, 11.079], [0.328, 7.123, 9.149], [6.101, 6.209, 12.64], [9.643, 6.5, 14.541], [1.696, 4.12, 11.466], [0.644, 3.569, 9.057], [4.739, 2.2, 7.903], [10.146, 8.079, 6.775], [4.772, 8.794, 7.164], [8.979, 5.163, 11.912], [6.522, 4.073, 8.238], [7.016, 1.912, 6.625], [3.622, 9.763, 9.342], [6.17, 6.789, 8.284], [6.402, 10.368, 11.179], [5.922, 2.996, 7.146], [5.887, 7.631, 6.911], [7.596, 0.841, 10.627], [8.675, 8.676, 7.259], [2.388, 0.383, 13.692], [8.685, 10.321, 7.308], [0.492, 1.827, 11.366], [0.257, 4.085, 6.45], [2.465, 3.141, 7.074], [0.726, 6.041, 17.388], [2.119, 8.528, 7.593], [7.323, 1.287, 9.074], [10.026, 3.853, 7.903], [3.101, 0.407, 7.007], [5.366, 3.873, 5.886], [5.201, 5.117, 11.937], [0.922, 7.451, 7.656], [7.007, 3.01, 12.895], [5.571, 3.57, 12.351], [9.201, 5.213, 8.304], [2.493, 4.272, 12.861], [5.272, 5.25, 10.318], [3.167, 1.871, 7.755], [7.318, 8.254, 6.421], [9.858, 2.535, 22.985], [8.503, 9.539, 24.445], [3.252, 6.035, 24.455], [8.502, 6.034, 24.447], [9.87, 6.034, 22.978], [7.201, 4.282, 24.084], [9.87, 9.536, 22.976], [9.702, 5.957, 20.826], [4.056, 1.067, 18.651], [7.324, 2.736, 20.705], [1.956, 7.784, 24.085], [7.207, 7.785, 24.076], [4.55, 6.043, 20.834], [8.444, 0.799, 22.495], [6.053, 2.537, 24.513], [7.236, 8.302, 17.434], [8.922, 7.752, 20.292], [3.194, 4.277, 22.504], [1.776, 9.115, 16.805], [1.948, 0.787, 24.092], [8.833, 9.327, 16.774], [4.73, 9.526, 20.879], [5.4, 7.554, 18.415], [6.784, 0.773, 19.244], [3.133, 0.236, 20.149], [0.8, 2.535, 24.514], [5.723, 4.283, 22.7], [5.838, 2.501, 19.338], [3.233, 4.42, 20.471], [4.618, 6.035, 22.982], [0.474, 4.282, 22.702], [6.062, 6.04, 24.505], [5.853, 9.842, 16.471], [9.826, 2.536, 20.708], [3.207, 7.787, 22.501], [5.722, 0.789, 22.7], [4.606, 2.536, 22.992], [1.868, 5.81, 20.198], [0.278, 2.53, 18.916], [7.224, 6.397, 20.578], [6.064, 9.534, 24.506], [0.24, 0.281, 15.584], [5.733, 7.787, 22.688], [3.543, 4.466, 16.289], [7.201, 0.788, 24.084], [6.802, 4.329, 18.811], [4.618, 9.537, 22.984], [0.138, 9.996, 17.688], [3.244, 2.538, 24.473], [5.643, 7.705, 20.387], [8.445, 4.276, 22.496], [8.176, 4.575, 20.297], [0.811, 6.039, 24.509], [2.874, 8.871, 19.294], [3.252, 9.538, 24.456], [4.443, 2.551, 20.88], [0.474, 0.789, 22.701], [3.193, 0.799, 22.506], [2.264, 5.986, 15.847], [3.157, 6.685, 17.606], [1.949, 4.282, 24.091], [8.494, 2.537, 24.464], [9.446, 1.038, 18.493], [0.485, 7.786, 22.692], [7.344, 8.694, 19.444], [8.458, 7.787, 22.491], [8.39, 0.914, 20.333], [1.711, 7.221, 18.931], [9.404, 9.649, 20.903], [0.81, 9.532, 24.508], [1.272, 2.673, 17.008], [10.498, 8.325, 18.932], [1.336, 0.558, 19.117], [5.586, 2.549, 17.101], [8.945, 9.811, 14.56], [4.766, 8.903, 12.829], [5.596, 1.262, 15.643], [8.505, 7.654, 14.408], [9.572, 4.279, 18.428], [1.751, 9.029, 14.576], [3.908, 8.802, 17.26], [5.364, 5.418, 17.474], [3.551, 1.495, 15.821], [2.111, 3.037, 19.472], [9.319, 5.446, 15.79], [3.284, 2.745, 17.53], [6.364, 6.949, 16.177], [6.05, 7.637, 14.113], [6.945, 9.869, 13.771], [0.6, 7.183, 14.869], [1.467, 2.024, 14.976], [3.357, 7.559, 15.16], [4.284, 4.043, 18.786]]}, "structure_after_r2SCAN": {"cell_angstrom": [10.5, 10.5, 30.0], "elements": "O Si O O O O Si O O O Si O O O Si O O Si O Si O Si O O O Si O Si Si O Si Si O O O O Si O O O O O Si O O O O O Si Si Si Si O O O O O O O O Si O O Si Si Si O O Si O Si O Hf O O O Hf Hf Hf O O O Hf Hf O O O Hf Hf O O Hf O O O O Hf O O Hf Hf Hf O O O O O O Hf O Hf O O O O O Hf O Hf Hf O Hf O Hf O O O O O O Hf O Hf O O O O O Hf Hf O O O O O O Gd O Zr O O Gd Gd Gd O O O Zr O Gd O O Gd O O", "tags": "101011110110010110111010100010111101110000100001001010100100000101101100222222211122122112121111122112221122211121212121212121212211221212111211111111111111111111111", "positions_angstrom": [[8.826, 7.36, 17.829], [9.276, 6.598, 9.203], [1.423, 10.24, 10.788], [2.996, 5.014, 5.486], [7.885, 2.22, 11.625], [9.714, 6.472, 13.043], [9.874, 6.217, 17.298], [10.398, 10.476, 12.961], [1.563, 6.036, 7.217], [8.632, 6.3, 10.667], [0.148, 0.513, 11.46], [9.256, 2.443, 7.77], [2.486, 1.594, 9.21], [7.39, 2.298, 14.273], [8.118, 1.306, 7.659], [9.276, 0.333, 10.586], [4.015, 5.567, 12.557], [5.619, 5.34, 8.757], [3.729, 1.088, 11.288], [2.801, 0.355, 10.192], [8.293, 4.426, 12.93], [3.418, 9.474, 7.74], [3.346, 3.064, 13.129], [8.483, 7.932, 8.684], [5.214, 1.215, 13.344], [4.455, 5.193, 6.188], [5.246, 6.572, 5.826], [1.819, 4.564, 6.553], [5.835, 10.326, 12.574], [4.248, 5.209, 7.846], [3.694, 1.518, 12.818], [0.791, 3.548, 10.672], [1.858, 4.876, 13.998], [10.13, 4.446, 11.262], [0.328, 7.123, 9.149], [6.486, 6.378, 12.464], [9.82, 7.046, 14.548], [2.134, 4.266, 11.234], [0.644, 3.569, 9.057], [4.739, 2.2, 7.903], [10.146, 8.079, 6.775], [4.772, 8.794, 7.164], [9.111, 5.453, 11.978], [6.522, 4.073, 8.238], [7.016, 1.912, 6.625], [3.622, 9.763, 9.342], [6.17, 6.789, 8.284], [6.564, 10.571, 11.159], [5.922, 2.996, 7.146], [5.887, 7.631, 6.911], [7.77, 0.971, 10.594], [8.675, 8.676, 7.259], [2.596, 0.78, 13.689], [8.685, 10.321, 7.308], [0.628, 2.09, 11.407], [0.257, 4.085, 6.45], [2.465, 3.141, 7.074], [0.956, 6.672, 17.232], [2.119, 8.528, 7.593], [7.323, 1.287, 9.074], [10.026, 3.853, 7.903], [3.101, 0.407, 7.007], [5.366, 3.873, 5.886], [5.503, 5.254, 11.928], [0.922, 7.451, 7.656], [7.352, 3.132, 12.858], [5.898, 3.751, 12.46], [9.201, 5.213, 8.304], [2.767, 4.55, 12.706], [5.362, 5.227, 10.317], [3.167, 1.871, 7.755], [7.318, 8.254, 6.421], [10.255, 3.375, 22.801], [8.9, 10.379, 24.262], [3.65, 6.875, 24.271], [8.9, 6.875, 24.263], [10.268, 6.874, 22.794], [7.599, 5.123, 23.9], [10.268, 10.376, 22.793], [10.041, 6.782, 20.642], [4.437, 1.904, 18.626], [7.704, 3.546, 20.549], [2.353, 8.625, 23.901], [7.605, 8.626, 23.893], [4.897, 6.827, 20.674], [8.842, 1.639, 22.311], [6.45, 3.377, 24.329], [7.524, 8.883, 17.261], [9.226, 8.57, 20.18], [3.592, 5.118, 22.32], [1.922, 9.569, 16.692], [2.346, 1.627, 23.908], [9.002, 10.139, 16.793], [5.066, 10.301, 20.683], [5.707, 8.182, 18.245], [7.122, 1.563, 19.142], [3.464, 0.853, 19.911], [1.198, 3.375, 24.331], [6.121, 5.123, 22.516], [6.189, 3.293, 19.216], [3.582, 5.236, 20.306], [5.016, 6.876, 22.799], [0.872, 5.123, 22.518], [6.46, 6.88, 24.321], [6.15, 10.541, 16.381], [10.216, 3.305, 20.581], [3.604, 8.628, 22.317], [6.12, 1.629, 22.517], [5.004, 3.377, 22.808], [2.235, 6.635, 19.958], [0.606, 3.293, 18.792], [7.554, 7.191, 20.444], [6.461, 10.374, 24.323], [0.43, 0.887, 15.539], [6.131, 8.627, 22.505], [3.841, 4.995, 16.022], [7.599, 1.628, 23.9], [7.128, 5.098, 18.665], [5.015, 10.377, 22.801], [0.355, 10.711, 17.555], [3.642, 3.378, 24.289], [5.95, 8.467, 20.18], [8.843, 5.116, 22.312], [8.5, 5.393, 20.181], [1.209, 6.879, 24.325], [3.263, 9.543, 18.99], [3.649, 10.378, 24.273], [4.873, 3.512, 20.743], [0.872, 1.63, 22.518], [3.591, 1.639, 22.322], [2.501, 6.457, 15.697], [3.408, 7.23, 17.355], [2.347, 5.122, 23.907], [8.892, 3.377, 24.28], [9.794, 1.808, 18.389], [0.883, 8.626, 22.508], [7.65, 9.407, 19.23], [8.855, 8.628, 22.307], [8.736, 1.732, 20.197], [1.97, 7.96, 18.641], [9.749, 10.464, 20.724], [1.208, 10.373, 24.324], [1.533, 3.515, 16.875], [10.767, 9.039, 18.8], [1.729, 1.308, 18.805], [5.915, 3.324, 16.916], [8.806, 10.602, 14.6], [4.653, 9.261, 12.565], [5.777, 1.853, 15.647], [8.941, 8.377, 14.734], [9.839, 4.974, 18.372], [1.606, 9.514, 14.507], [4.236, 9.256, 16.88], [5.719, 5.952, 17.209], [3.756, 2.03, 15.837], [2.428, 3.806, 19.366], [9.482, 5.919, 15.726], [3.526, 3.423, 17.472], [6.369, 7.737, 15.947], [5.67, 7.817, 13.876], [6.933, 9.8, 13.633], [0.911, 7.393, 14.678], [1.714, 2.598, 14.899], [3.519, 8.023, 14.893], [4.559, 4.79, 18.593]]}, "run_times": ["melt and quench of 2 cells with the learned potential PET-MAD, 64 runs (165 atoms): 2,067 to 12,737 s each on 4 vCPUs (AMD EPYC, Intel Xeon).", "r²SCAN relaxation in VASP, 128 runs (165 atoms): 1,001 to 4,158 s each on 16 vCPUs (AMD EPYC, Intel Xeon).", "HSE06 single point in VASP, 4 runs (165 atoms): 1,374 to 1,859 s each on 16 vCPUs (AMD EPYC, Intel Xeon)."]}